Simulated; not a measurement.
{"formula": "SiAs2", "space_group": "Pa-3", "property": "relaxed structure and ground state", "method": {"name": "PBEsol", "program": "VASP 6.6.1", "in_general": "The crystal is relaxed with density functional theory in VASP, a plane-wave PAW code, using PBEsol, a GGA functional, with spin. DFT starts from a learned potential's guess (PET-MAD or PET-OMat) where that lies near the starting structure, and from the starting structure too where the guess goes far. A few collinear magnetic orders are tried wherever a moment survives, and the relaxation keeps the starting symmetry unless such an order lowers it. All this is at 0 K, for perfectly ordered crystals, without zero-point energy, spin–orbit coupling, a Hubbard U or long-range dispersion forces. VASP gives the energies, forces and stresses, and our own optimiser moves the atoms and the cell, with the stress corrected for the finite cutoff."}, "structure": {"cell": {"a": 6.023}, "sites": [["Si", "4a", 0, 0, 0], ["As", "8c", 0.3841, 0.3841, 0.3841]], "relaxed_in": "PBEsol", "starting_structure": "a calculated one from the Materials Project", "before_relaxation": {"space_group": "Pa-3", "cell": {"a": 6.104}, "sites": [["Si", "4a", 0, 0, 0], ["As", "8c", 0.3843, 0.3843, 0.3843]]}}, "values": {"volume_Å3_per_atom": 18.21, "density_g_per_cm3": 5.41, "formation_energy_eV_per_atom": -0.017, "band_gap_eV": 0.0, "magnetic_order": "none"}, "notes_on_the_results": {"notes": ["Relaxed SiAs₂: space group Pa-3, 12 atoms in the primitive cell, 18.21 Å³ per atom, 5.41 g/cm³", "Neighbours: Si has 6 As at 2.52 Å [SiAs₆ octahedron, angles 86 to 94°]. As has 1 As at 2.42 Å and 3 Si at 2.52 Å.", "Formation energy: −0.017 eV per atom, from Si (space group Fd-3m) and grey As (space group R-3m).", "Magnetism: no moments survive from a start with parallel spins.", "Band gap (PBEsol): none, so it is a metal. Its electrons could fill whole bands, but these overlap the next by at least 0.99 eV. The density of states at the Fermi level, averaged over about 0.1 eV, is 0.18 per eV per atom."]}, "run_times": {"this_calculation": ["VASP, PBEsol single point, 2 runs (12 atoms): 24 s (3×3×3 k-mesh, spin-polarised, light settings) and 31 s (250 k-points) on 16 vCPUs (AMD EPYC).", "The learned potential PET-OMat, finite-difference Hessian to precondition DFT's relaxation (12 atoms): 11 s on 4 vCPUs (Intel Xeon).", "VASP, PBEsol relaxation (12 atoms, 5×5×5 k-mesh, 4 steps): 72 s on 16 vCPUs (AMD EPYC).", "VASP, PBEsol single point with band energies (12 atoms, 250 k-points, bands at 48 k-points): 52 s on 16 vCPUs (AMD EPYC).", "Together these used 48 vCPU-minutes."]}}